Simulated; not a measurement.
{"formula": "Sn6Br5Cl7", "space_group": "Amm2", "property": "relaxed structure and formation energy", "method": {"name": "r²SCAN+rVV10", "program": "our DFT code"}, "notes": ["A learned potential took the relaxation's first steps, and DFT finished it. No distortion of lower symmetry was looked for, except any that an order of spins or orbitals brings, so the crystal may be unstable against one.", "The values with spin–orbit coupling rest on a further run, with no atom moved. All the others leave it out. In our tests on six compounds, our DFT code and VASP differed by 0.01 eV per atom on average in the coupling's effect on the formation energy.", "The hull is built from a list of measured and predicted phases of these elements, in the same method. Most of those were relaxed by a learned potential and then loosely by DFT, which in a few left the potential's cell as it was.", "A label such as Sn1 counts that element's sites, in the structure's order.", "The formation energy is relative to grey Sn, solid Br₂ and Cl₂ molecules.", "Our list of phases has no other structure of this formula, so none was compared.", "The gap of a halide in r²SCAN+rVV10 is typically 25 to 35% too narrow, by our tests."], "values": {"formation_energy_eV_per_atom": -0.984, "energy_above_hull_meV_per_atom": 84, "cohesive_energy_eV_per_atom": 3.06, "band_gap_eV": 2.21, "gap_is_direct": false, "least_direct_gap_eV": 2.31, "density_g_per_cm3": 3.79, "volume_Å3_per_atom": 33.1, "magnetic_order": "none", "formation_energy_with_spin_orbit_eV_per_atom": -0.973, "band_gap_with_spin_orbit_eV": 2.11, "least_direct_gap_with_spin_orbit_eV": 2.22, "dimensions_of_bonding": 3, "is_polar": true, "nearest_neighbours_Å": {"Sn–Cl": 2.59, "Sn–Br": 2.81}, "neighbours": {"Sn1": "5 Cl (1 at 2.59 and 4 at 2.85 Å) and 1 Br at 3.25 Å [SnCl₅Br octahedron, uneven bonds, angles 79 to 101°]", "Sn2": "4 Br (2 at 2.81 and 2 at 3.18 Å) and 2 Cl at 2.81 Å [SnBr₄Cl₂ octahedron, uneven bonds, angles 83 to 105°]", "Sn3": "3 Cl (2 at 2.81 and 1 at 3.01 Å) and 3 Br (1 at 2.83, 1 at 2.86 and 1 at 3.11 Å) [SnCl₃Br₃ octahedron, angles 85 to 99°]", "Sn4": "4 Cl (2 at 2.84 and 2 at 2.86 Å) and 2 Br at 2.92 and 2.97 Å [SnCl₄Br₂ octahedron, angles 78 to 101°]", "Br1": "3 Sn (2 at 2.86 and 1 at 3.25 Å, the nearest two 98° apart)", "Br2 and Br3": "3 Sn at 2.81 to 3.18 Å", "Cl1": "3 Sn (1 at 2.59 and 2 at 3.01 Å)", "Cl2 and Cl3": "3 Sn at 2.81 to 2.86 Å"}, "lowest_mixture_of_other_formulas": [{"formula": "SnBrCl", "space_group": "Pnma", "share_of_atoms": 0.833, "formation_energy_eV_per_atom": -1.038, "structure_is_from": "OQMD"}, {"formula": "SnCl2", "space_group": "Pnma", "share_of_atoms": 0.167, "formation_energy_eV_per_atom": -1.218, "structure_is_from": "the Materials Project"}], "energy_above_that_mixture_meV_per_atom": 84}, "structure": {"cell": {"a": 13.186, "b": 9.206, "c": 9.817}, "sites": [["Sn", "2a", 0, 0, 0], ["Sn", "2b", 0.5, 0, 0.4929], ["Sn", "4c", 0.1635, 0, 0.4782], ["Sn", "4c", 0.3327, 0, 0.986], ["Br", "2a", 0, 0, 0.6694], ["Br", "4c", 0.3087, 0, 0.6905], ["Br", "4c", 0.3515, 0, 0.2872], ["Cl", "2a", 0, 0, 0.2641], ["Cl", "4e", 0.5, 0.196, 0.9637], ["Cl", "8f", 0.1673, 0.1964, 1.0092]], "relaxed_in": "r²SCAN+rVV10", "before_relaxation": {"source": "a calculated one from the Alexandria database", "space_group": "Amm2", "cell": {"a": 13.159, "b": 9.455, "c": 10.032}, "sites": [["Sn", "2a", 0, 0, 0], ["Sn", "2b", 0.5, 0, 0.4763], ["Sn", "4c", 0.1631, 0, 0.479], ["Sn", "4c", 0.3328, 0, 0.9794], ["Br", "2a", 0, 0, 0.6782], ["Br", "4c", 0.3245, 0, 0.6777], ["Br", "4c", 0.3384, 0, 0.2742], ["Cl", "2a", 0, 0, 0.2703], ["Cl", "4e", 0.5, 0.1969, 0.9735], ["Cl", "8f", 0.1666, 0.1975, 0.9909]]}}, "notes_on_the_results": {"notes": ["Through its 1 to 4 Br and 2 to 5 Cl, each Sn shares edges with 2 Sn, and corners with 8 Sn (Sn–Cl/Br–Sn 121 to 144°).", "No moments survive from a start with parallel spins.", "The band gap is indirect, from a point near k = (0.39, 0, 0) to Γ. At their nearest, the two edges' k-points lie 0.19 Å⁻¹ apart. The least direct gap lies at a point near k = (0.11, 0, 0). Here k is in the reciprocal axes of the conventional cell."], "on_the_method": {"known_error": "On compounds with a large volume per atom in our tests, it missed measured formation enthalpies by 0.06 eV per atom and volumes by 1.7% on average. Its competing phases and elements may have used any of our builds. Put on one zero, their energies agreed within 0.13 meV per atom in nine of ten, but about one magnetic run in fifty ended in another state."}}, "run_times": {"relaxation_and_ground_state": ["The learned potential PET-MAD, first guess at the structure, which DFT may not use (18 atoms): 28 s on 4 vCPUs (AMD EPYC).", "Our DFT code, r²SCAN+rVV10 single point, 2 runs (18 atoms, 16 k-points): 21 s and 51 s (spin-polarised) on 4 vCPUs (Intel Xeon).", "Our DFT code, r²SCAN+rVV10 single point (18 atoms, 64 k-points): 16 s on 16 vCPUs (Intel Xeon).", "Our DFT code, r²SCAN+rVV10 relaxation (18 atoms, 16 k-points, 11 steps): 23 s on 16 vCPUs (Intel Xeon).", "Our DFT code, r²SCAN+rVV10 single point with band energies, 3 runs (18 atoms, 16 k-points): from 12 s (bands at 14 k-points) to 18 s (bands at 21 k-points) on 16 vCPUs (Intel Xeon), summing to 45 s.", "Our DFT code, r²SCAN+rVV10+SOC single point with band energies (18 atoms, 16 k-points, bands at 13 k-points): 39 s on 16 vCPUs (Intel Xeon).", "Together these used 39 vCPU-minutes."]}}